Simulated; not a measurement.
{"formula": "CrTi3Se6", "space_group": "R-3", "property": "electric field gradients and quadrupole couplings", "method": {"name": "r²SCAN", "program": "dft", "known_error": "In our tests on 74 crystals, none a known magnet or with a U, 83 quadrupole couplings lay typically 10% from the measured ones, but small ones can be far off, and in four salts with nearly degenerate d orbitals Fe's Mössbauer splittings were mostly 1.6 to 3 times too large."}, "notes": ["The gradients are for atoms at rest. Vzz is the tensor's principal value of largest size. A coupling is the size of eQVzz/h, for the isotope's tabulated quadrupole moment Q (Stone, IAEA, INDC(NDS)-0833, 2021). A site's number counts its element's sites in the structure's order.", "The gradients are those of the magnetic state, whose order, uneven filling of the orbitals or slight distortion can give a site a gradient or an asymmetry that the structure's symmetry forbids. Where it makes a site's atoms differ, the largest is given. An NQR line leaves out the hyperfine field of that order, which would split it.", "The remaining notes are on the crystal's structure and ground state.", "Without a U, r²SCAN can turn an insulating sulfide or selenide with moments into a metal, as r²SCAN did GaV₄S₈ in our tests, though most such metals had no gap in HSE06 either.", "r²SCAN can give a metal moments that are too large, or that the real one lacks, and can choose the wrong order."], "caution": "Some of these results are doubtful; see the notes after them.", "structure": {"cell": {"a": 6.21, "c": 18.468}, "sites": [["Cr", "3a", 0, 0, 0], ["Ti", "3b", 0, 0, 0.5], ["Ti", "6c", 0, 0, 0.1697], ["Se", "18f", 0.0024, 0.3344, 0.0836]], "relaxed_in": "r²SCAN", "starting_structure": "a calculated one from the Open Quantum Materials Database"}, "values": {"sites": {"Cr": {"Vzz_1e21_V_per_m2": -1.08, "asymmetry": 0.0, "isotope": "53Cr", "quadrupole_coupling_size_MHz": 3.93, "highest_NQR_line_MHz": 1.97}, "Ti1": {"Vzz_1e21_V_per_m2": -1.68, "asymmetry": 0.0, "Vzz_axis": "along c", "isotope": "49Ti", "quadrupole_coupling_size_MHz": 10.0, "highest_NQR_line_MHz": 2.15}, "Ti2": {"Vzz_1e21_V_per_m2": -2.49, "asymmetry": 0.0, "Vzz_axis": "along c", "isotope": "49Ti", "quadrupole_coupling_size_MHz": 14.9, "highest_NQR_line_MHz": 3.19}, "Se": {"Vzz_1e21_V_per_m2": 5.77, "asymmetry": 0.43}}}, "ground_state": {"method": "r²SCAN", "program": "dft", "energy_above_hull_meV_per_atom": 0, "magnetic_order": "antiferromagnetic"}, "notes_on_the_results": {"notes": ["At Cr and Se, a coarser mesh of k-points may change the gradient by up to a quarter, or by 0.04 × 10²¹ V/m² where it is small."]}, "run_times": {"this_property": ["r²SCAN single point with electric field gradients, 2 runs (20 atoms, spin-polarised): 39 s (256 k-points) and 60 s (500 k-points) on 16 vCPUs (AMD EPYC)."]}}